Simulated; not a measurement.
{"formula": "K6NpO6", "space_group": "R-3", "property": "magnetic ordering temperature, exchange couplings and magnons", "method": {"name": "r²SCAN+U (U = 1 eV on Np) fit to collinear orders' energies, with a classical Monte Carlo", "program": "The DFT code and UppASD 6.0.2", "known_error": "Our tests had too few crystals with such spins to give its error."}, "notes": ["These values belong to the calculated collinear order, which may well not be the real one, and another order would have others.", "The couplings are from the energies of collinear orders, with the relaxed crystal held. 6 runs were made, in cells of up to 26 atoms. The k-meshes have 24 to 27 points.", "The Curie–Weiss temperature is much rougher than an ordering temperature, and can have the wrong sign where couplings compete.", "With the same couplings, quantum spins S would have mean-field and Curie–Weiss temperatures (S + 1)/S times as large as these classical ones.", "With a U the couplings and magnons may still be too strong. Classical spins order too low, which can hide that in the temperature.", "The remaining notes are on the crystal's structure and ground state.", "The ground state's moments on neptunium are the spins alone, without the orbital moments that spin–orbit coupling brings. The real moments on neptunium, and their order, may be quite different, or they may vanish.", "With spin–orbit coupling a gap in r²SCAN+U is usually too narrow, so it needn't be nearer the real one than the gap without.", "r²SCAN+U can choose the wrong magnetic order, or give one to a crystal that really has none."], "caution": "Some of these results are doubtful; see the notes after them.", "structure": {"cell": {"a": 10.172, "c": 8.166}, "sites": [["K", "18f", 0.0476, 0.2601, 0.6626], ["Np", "3a", 0, 0, 0], ["O", "18f", 0.037, 0.1842, 0.1485]], "relaxed_in": "r²SCAN+U (U = 1 eV on Np)", "starting_structure": "a guess, made by putting other elements into another crystal's structure, and relaxing or resizing it with learned potentials"}, "values": {"curie_temperature_K": null}, "ground_state": {"method": "r²SCAN+U", "program": "dft", "energy_above_hull_meV_per_atom": 0, "magnetic_order": "ferromagnetic", "kind_of_order_is_decided_in_this_method": false}, "notes_on_the_results": {"notes": ["Because of the f moments of Np, none of the figures below is given as a value.", "They are fitted to E = −Σ J e·e over pairs of unit vectors, so a positive J favours parallel spins. There are 3 couplings, out to 8.2 Å, which take in those of longer bonds. They have as many terms as there are energies, so nothing tests the fit. The spins are Np 1.0 μB, by the orders' net moments. Spin–orbit coupling is left out, and the functional describes the f moments of Np badly, so what follows may be far from the truth. One of the orders lies 0.08 meV per spin below the calculated order.", "The chief couplings in meV, each with the first atom's number of such neighbours: Np–Np 0.00 (6 at 6.47 Å), −0.02 (6 at 8.01 Å), 0.00 (2 at 8.17 Å).", "All of one atom's couplings add up to: Np −0.12 meV.", "Cooled in UppASD, the model ends in a spiral with a period of about 11 Å, 0.12 meV per spin below this order. In that state the Np–Np pairs at 6.47 Å that are parallel in this order have a mean cosine of 0.00, and the Np–Np pairs at 8.01 Å that are parallel in this order have a mean cosine of −1.00.", "In a classical Monte Carlo (UppASD) the cooled state orders at 0.34 K, against 0.47 K in mean field. That state isn't the collinear order that was calculated. The Curie–Weiss temperature is −0.47 K for these classical spins.", "The remaining notes are on the crystal's structure and ground state.", "The magnetic order is undecided, since the lowest states are too close to rank with confidence."]}, "run_times": {"this_property": ["r²SCAN+U single point, 6 runs (26 atoms, spin-polarised): from 16 s (3×3×3 k-mesh) to 69 s (24 k-points) on 16 vCPUs (Intel Xeon), summing to 3.7 min.", "UppASD, classical Heisenberg Monte Carlo temperature scan with the model's ground state (1 spin and 7 couplings per cell, supercells of some thousands of spins): 25 s on 16 vCPUs (AMD EPYC).", "Together these used 66 vCPU-minutes."]}}